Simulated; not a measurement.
{"formula": "Ti6FeS2", "space_group": "P-62m", "property": "magnetic moments under pressure", "method": {"name": "r²SCAN, from cells of slightly less and more volume with the shape and atoms relaxed, at 0 K", "program": "dft", "known_error": "In our tests of r²SCAN on three strongly magnetic metals, the net moment's fall with pressure was within 12% of the measured one in two of them, but three times too small in YFe₂, and in 29 crystals whose d ln m/d ln V was 1 or more, another meta-GGA found no magnetic order in half, and typically differed by a factor of two in the rest."}, "notes": ["The remaining notes are on the crystal's structure and ground state.", "r²SCAN can give a metal moments that are too large, or that the real one lacks, and can choose the wrong order."], "values": {"log_moment_slope_with_log_volume": 8.18, "hydrostatic_bulk_modulus_GPa": 146}, "structure": {"cell": {"a": 6.768, "c": 3.273}, "sites": [["Ti", "3f", 0.4178, 0, 0], ["Ti", "3g", 0.7446, 0, 0.5], ["Fe", "1a", 0, 0, 0], ["S", "2d", "1/3", "2/3", 0.5]], "relaxed_in": "r²SCAN", "starting_structure": "a guess, made by putting other elements into a known structure and scaling its cell"}, "ground_state": {"method": "r²SCAN", "program": "dft", "energy_above_hull_meV_per_atom": 83, "magnetic_order": "ferromagnetic"}, "notes_on_the_results": {"notes": ["With 2% less and more volume (steps of 0.02 in ln V), and the shape and atoms relaxed, in the same magnetic order, the pressure changes by +3.06 and −2.78 GPa, which is a bulk modulus of 146 GPa. Each 1% of volume changes a by 0.31% and c by 0.37%.", "The integral of the spin density's size, which is 0.25 μB per atom, changes by −16.43% when squeezed and by +16.29% when stretched, so d ln m/d ln V is 8.18. The net moment changes by −0.026 and +0.020 μB per formula unit."]}, "run_times": {"this_property": ["r²SCAN relaxation in a fixed cell, 7 runs (9 atoms, 960 k-points, spin-polarised): from 18 s (1 step) to 35 s (4 steps) on 16 vCPUs, summing to 3.0 min."]}}